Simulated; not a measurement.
{"formula": "NdB4", "space_group": "P4/mbm", "property": "relaxed structure and ground state", "method": {"name": "vdW-DF2", "program": "VASP 6.6.1", "in_general": "The crystal is relaxed with density functional theory in VASP, a plane-wave PAW code, using vdW-DF2, a nonlocal van der Waals functional, with spin. DFT starts from a learned potential's guess (PET-MAD or PET-OMat) where that lies near the starting structure, and from the starting structure too where the guess goes far. A few collinear magnetic orders are tried wherever a moment survives, and the relaxation keeps the starting symmetry unless such an order lowers it. All this is at 0 K, for perfectly ordered crystals, without zero-point energy, spin–orbit coupling or a Hubbard U. VASP gives the energies, forces and stresses, and our own optimiser moves the atoms and the cell, with the stress corrected for the finite cutoff.", "caveats": ["Holding 4f in the core can leave false steps in formation energy against La and Lu, which keep it in the valence. We haven't measured them in vdW-DF2. A frozen 4f shell overstates the lanthanides' contraction. In our r²SCAN tests against measured cells, insulators' volumes were typically 2% too large with Pr or Nd and 1 to 2% too small with Dy to Tm, against 0.5% too large with Y, La or Lu.", "Our PAW files hold the 4f electrons of Nd in the core, as those of a trivalent ion, so its 4f moments and levels are left out unless a method treats that shell by name."]}, "notes": ["Nd is calculated as trivalent, with its 4f electrons held in the core, so their moment and levels are left out.", "Holding 4f in the core can leave false steps in formation energy against La and Lu, which keep it in the valence. We haven't measured them in vdW-DF2. A frozen 4f shell overstates the lanthanides' contraction. In our r²SCAN tests against measured cells, insulators' volumes were typically 2% too large with Pr or Nd and 1 to 2% too small with Dy to Tm, against 0.5% too large with Y, La or Lu."], "values": {"volume_Å3_per_atom": 11.18, "density_g_per_cm3": 5.57, "formation_energy_eV_per_atom": -0.501, "band_gap_eV": 0.0, "magnetic_order_without_4f_moments": "none"}, "structure": {"cell": {"a": 7.31, "c": 4.183}, "sites": [["Nd", "4g", 0.1805, 0.6805, 0], ["B", "4e", 0, 0, 0.2054], ["B", "4h", 0.4111, 0.9111, 0.5], ["B", "8j", 0.0385, 0.1731, 0.5]], "relaxed_in": "vdW-DF2", "starting_structure": "a measured one from the Crystallography Open Database", "before_relaxation": {"space_group": "P4/mbm", "cell": {"a": 7.178, "c": 4.1}, "sites": [["Nd", "4g", 0.1831, 0.6831, 0], ["B", "4e", 0, 0, 0.2053], ["B", "4h", 0.4114, 0.9114, 0.5], ["B", "8j", 0.0392, 0.1749, 0.5]]}}, "measured": ["Measured at an unlisted temperature: a = 7.178 Å and c = 4.100 Å (Journal of Alloys and Compounds 316, 4, 2001; COD 1511491). The relaxed volume is 5.8% larger. In the measured cell, the relaxed fractional coordinates put every atom within 0.03 Å of its measured place."], "notes_on_the_results": {"notes": ["Relaxed NdB₄: space group P4/mbm, 20 atoms in the primitive cell, 11.18 Å³ per atom, 5.57 g/cm³", "Neighbours: Nd has 18 B at 2.82 to 3.17 Å and 5 Nd (1 at 3.73 and 4 at 3.79 Å). B1 has 5 B (1 at 1.72 and 4 at 1.79 Å) and 4 Nd at 2.82 Å. B2 has 3 B (2 at 1.78 and 1 at 1.84 Å) and 6 Nd (4 at 2.95 and 2 at 3.17 Å). B3 has 5 B (1 at 1.78, 2 at 1.79 and 2 at 1.83 Å) and 4 Nd (2 at 2.84 and 2 at 2.93 Å).", "Formation energy: −0.501 eV per atom, from double hcp Nd (space group P6_3/mmc) and α-rhombohedral B (space group R-3m).", "Magnetism: no moments survive from a start with parallel spins. Nd's 4f moment is left out, since its 4f electrons are held in the core.", "Band gap (vdW-DF2): none, so it is a metal. Its electrons could fill whole bands, but these overlap the next by at least 0.70 eV. The density of states at the Fermi level, averaged over about 0.1 eV, is 0.08 per eV per atom."]}, "run_times": {"this_calculation": ["The learned potential PET-OMat, first guess at the structure, which DFT may not use (20 atoms): 8 s on 4 vCPUs (AMD EPYC).", "VASP, vdW-DF2 single point, 2 runs (20 atoms): 29 s (24 k-points, spin-polarised, light settings) and 56 s (192 k-points) on 32 vCPUs (Intel Xeon).", "The learned potential PET-OMat, finite-difference Hessian to precondition DFT's relaxation (20 atoms): 9 s on 4 vCPUs (Intel Xeon).", "VASP, vdW-DF2 relaxation (20 atoms, 80 k-points, 4 steps): 2.0 min on 32 vCPUs (AMD EPYC).", "VASP, vdW-DF2 single point with band energies (20 atoms, 192 k-points, bands at 78 k-points): 88 s on 32 vCPUs (Intel Xeon).", "Together these used 2.6 vCPU-hours."]}}